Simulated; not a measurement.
{"formula": "Rb2GdCl5", "space_group": "Pnma", "property": "Mössbauer parameters", "of": {"nucleus": "155Gd"}, "method": {"name": "r²SCAN+rVV10", "program": "dft", "known_error": "In our tests its isomer shifts missed 17 measured ones by 0.02 mm/s on average, of a range of 0.7."}, "notes": ["The parameters are for atoms at rest. Velocities are for the γ ray of 86.5 keV. The coupling is eQVzz, for the ground level's tabulated quadrupole moment Q of +1270 mb (Stone, IAEA, INDC(NDS)-0833, 2021).", "The isomer shift is against a source in SmPd₃, from the density at the nucleus by a straight line that is fitted to the measured shifts of 17 sites. Thirteen of those sites are in closely related silicides, and none is in an oxide. In our tests on three metals, Vzz was 0.4 to 1.6 times the measured one.", "Spin–orbit coupling is left out, which can move the gradients at and beside Gd. In our tests it moved some heavy elements' by next to nothing, and Bi's in Bi₂Se₃ by over half.", "The gradients are those of the magnetic state, whose order, uneven filling of the orbitals or slight distortion can give a site a gradient or an asymmetry that the structure's symmetry forbids.", "The remaining notes are on the crystal's structure and ground state.", "The gap of a halide in r²SCAN+rVV10 is typically 25 to 35% too narrow, by our tests.", "r²SCAN+rVV10 can choose the wrong magnetic order, or give one to a crystal that really has none."], "caution": "The crystal's structure or ground state is in some doubt; see the notes after the results.", "structure": {"cell": {"a": 12.864, "b": 8.77, "c": 8.068}, "sites": [["Rb", "8d", 0.1698, 0.0088, 0.0677], ["Gd", "4c", 0.0053, 0.25, 0.5722], ["Cl", "4c", 0.0104, 0.25, 0.9093], ["Cl", "4c", 0.1808, 0.25, 0.3923], ["Cl", "4c", 0.3014, 0.25, 0.8517], ["Cl", "8d", 0.0672, 0.5448, 0.6674]], "relaxed_in": "r²SCAN+rVV10", "starting_structure": "a calculated one from the Materials Project"}, "values": {"sites": {"Gd": {"isomer_shift_mm_per_s": 0.58, "quadrupole_coupling_mm_per_s": -3.84, "Vzz_1e21_V_per_m2": -8.73, "asymmetry": 0.03, "Vzz_axis": "at 22° to its shortest bond (to Cl)"}}}, "ground_state": {"method": "r²SCAN+rVV10", "program": "dft", "energy_above_hull_meV_per_atom": 0, "magnetic_order": "ferromagnetic", "kind_of_order_is_decided_in_this_method": false}, "notes_on_the_results": {"notes": ["No hyperfine field is given, since in our tests at Eu and Gd its contact part was 3 to 8 times the whole measured field.", "The remaining notes are on the crystal's structure and ground state.", "The magnetic order is undecided, since the lowest states are too close to rank with confidence."]}, "run_times": {"this_property": ["r²SCAN+rVV10 single point with electric field gradients (32 atoms, 64 k-points, spin-polarised): 1.8 min on 16 vCPUs (Intel Xeon)."]}}